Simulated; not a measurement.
{"formula": "CoV2O6", "space_group": "P-1", "property": "band gap and magnetic moments under pressure", "method": {"name": "r²SCAN+U (U = 2.3 eV on Co and 1 eV on V), from cells of slightly less and more volume with the shape and atoms relaxed, at 0 K", "program": "dft", "known_error": "In our tests of r²SCAN on nine mostly stiff crystals without moments, the gap's dE/d ln V was on average 1.0 eV from the measured one and its dE/dP 7 meV per GPa, though a soft crystal's error per GPa can be many times that, and those tests say nothing of a magnet's slopes."}, "notes": ["The remaining notes are on the crystal's structure and ground state.", "In our tests on oxides, the gap in r²SCAN with a U missed measured ones by 0.5 eV on average, and was about as often too wide as too narrow.", "r²SCAN+U can choose the wrong magnetic order, or give one to a crystal that really has none."], "caution": "Some of these results are doubtful; see the notes after them.", "values": {"gap_slope_with_pressure_meV_per_GPa": -29.8, "gap_slope_with_log_volume_eV": 2.86, "least_direct_gap_slope_with_log_volume_eV": 0.71, "log_moment_slope_with_log_volume": -0.05, "hydrostatic_bulk_modulus_GPa": 95.7}, "structure": {"cell": {"a": 4.799, "b": 7.198, "c": 8.866, "alpha": 102.11, "beta": 90.15, "gamma": 93.88}, "sites": [["Co", "1a", 0, 0, 0], ["Co", "2i", 0.0137, 0.0143, 0.6671], ["V", "2i", 0.1196, 0.5823, 0.7632], ["V", "2i", 0.4545, 0.7121, 0.1066], ["V", "2i", 0.4583, 0.7122, 0.4687], ["O", "2i", 0.1076, 0.8211, 0.8009], ["O", "2i", 0.172, 0.8446, 0.1405], ["O", "2i", 0.173, 0.8438, 0.48], ["O", "2i", 0.2029, 0.5237, 0.2536], ["O", "2i", 0.2981, 0.5252, 0.5858], ["O", "2i", 0.2976, 0.5273, 0.9224], ["O", "2i", 0.3412, 0.1686, 0.3936], ["O", "2i", 0.3443, 0.1676, 0.9897], ["O", "2i", 0.3654, 0.2171, 0.7011]], "relaxed_in": "r²SCAN+U (U = 2.3 eV on Co and 1 eV on V)", "starting_structure": "a measured one from the Crystallography Open Database"}, "ground_state": {"method": "r²SCAN+U", "program": "dft", "energy_above_hull_meV_per_atom": 0, "band_gap_eV": 1.9, "magnetic_order": "ferromagnetic", "kind_of_order_is_decided_in_this_method": false}, "notes_on_the_results": {"notes": ["With 2% less and more volume (steps of 0.02 in ln V), and the shape and atoms relaxed, in the same magnetic order, the pressure changes by +2.06 and −1.76 GPa, which is a bulk modulus of 95.7 GPa. Each 1% of volume changes a by 0.32%, b by 0.26% and c by 0.40%, and the angles too.", "The r²SCAN+U gap changes by −56 meV when squeezed and by +59 meV when stretched, so dE/d ln V is 2.86 eV and dE/dP is −29.8 meV per GPa.", "The least direct gap changes by −11 meV when squeezed and by +18 meV when stretched, so its dE/d ln V is 0.71 eV and its dE/dP is −7.5 meV per GPa. The two sides differ, so that slope is rough.", "The integral of the spin density's size, which is 0.34 μB per atom, changes by +0.10% when squeezed and by −0.08% when stretched, so d ln m/d ln V is −0.05. The net moment doesn't change.", "A slope of under 1 eV in the volume is within the method's error, so even its sign is unsure.", "The remaining notes are on the crystal's structure and ground state.", "The magnetic order is undecided, since the lowest states are too close to rank with confidence."]}, "run_times": {"this_property": ["r²SCAN+U relaxation in a fixed cell, 9 runs (27 atoms, 160 k-points, spin-polarised): from 95 s (2 steps) to 3.8 min (6 steps) on 16 vCPUs (AMD EPYC), summing to 28 min.", "r²SCAN+U single point with band energies, 3 runs (27 atoms, 160 k-points, bands at 86 k-points, spin-polarised): 57 s to 2.0 min each on 16 vCPUs (AMD EPYC), summing to 4.1 min.", "Together these used 8.4 vCPU-hours."]}}